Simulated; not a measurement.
{"material": "Cmcm TiSi₂(010) on Fm-3m Pd(100)", "family": "joints between two conductors", "design": {"substrate": "Pd", "film": "TiSi2 Cmcm", "fit": 1}, "method": "One abrupt interface between two stoichiometric slabs in vacuum, at 0 K, with the film strained to the substrate. Indices are on the axes of each space group's standard setting. Each crystal was relaxed beforehand in r²SCAN+rVV10 in VASP. The learned potential PET-MAD ranked its faces and endings, and with D3 chose the arrangement, and but for magnetic metals and some other magnets set the film's thinning and inner displacements and each slab's far face, which DFT holds as they are. r²SCAN+rVV10 in our DFT code (PAW, 480 eV, dipole correction) relaxed up to 6 Å on each side of the interface, and the same atoms of each slab alone, for up to three pairs of endings. The values are those of the pair with the highest work of separation less the cost of its two cuts, which is the potential's less what the bare slabs gain in DFT.", "check_against_measurements": {"summary": "The works were compared with published values for 30 pairs. The 6 pairs of solid elements, whose values rest on estimated surface energies, were 0.27 J/m² off (root mean square), but the 24 of a metal on a carbide, nitride or boride, mostly measured as liquid drops and then raised by 28% (the median by which the solid metals' calculated surface energies exceed their liquids' measured surface tensions), were 1.3 J/m² too high on average, and their differences hardly beat predicting none (1.15 against 1.26 J/m²). The work functions of 41 faces, nearly all of elements, were 0.31 eV off, and 0.11 eV too low on average. Works between other compounds, and the distance, are unchecked. About a fifth of the library was added after this comparison: most of its magnets, ordered alloys and semimetals, every crystal of over 24 atoms, and those with Pr, Nd or a noble gas.", "properties": {"work of separation": {"bar": "missed, with an error in a change of 1.18 J/m², against a bar of 0.45 and 1.44 for predicting no change", "least_change_taken_as_resolved": "1.45 J/m²"}, "contact potential": {"bar": "missed, with an error in a change of 0.41 eV, against a bar of 0.30 and 0.82 for predicting no change", "least_change_taken_as_resolved": "0.45 eV"}}}, "warnings": ["Nothing tests how far the two crystals would react in time, or whether this interface could be grown. Other faces, endings or oxygen contents can give very different values."], "substrate": {"formula": "Pd", "space_group": "Fm-3m", "lattice_lengths_A": [3.897, 3.897, 3.897], "face": "(100)", "cells_in_the_ending": 1, "outer_planes_before_relaxing": "Pd, Pd at 1.9 Å", "bare_work_function_eV": 5.19}, "film": {"formula": "TiSi2", "space_group": "Cmcm", "lattice_lengths_A": [3.522, 13.501, 3.563], "face": "(010)", "cells_in_the_ending": 1, "outer_planes_before_relaxing": "Si, Ti at 0.6 Å, Si₂ at 2.6 Å", "on_the_relaxed_bare_face": "each element's outermost atom lies at a depth of 0.0 Å for Si and 0.5 Å for Ti", "note": "The lattice lengths are the unstrained crystal's, and the bare levels the strained film's.", "bare_work_function_eV": 4.23}, "fit": "5 cells of TiSi₂(010) on 8 of Pd(100), with [10-2] along [001], in 60.8 Å² and 108 atoms; the film is strained by −1.0% and −2.2% in the plane and +1.0% along its normal", "values": {"work_of_separation_J_per_m2": 4.61, "shortest_distance_across_A": 2.29, "contact_potential_eV": -0.96}, "standard_errors": {"work_of_separation_J_per_m2": 0.04, "contact_potential_eV": 0.54, "shortest_distance_across_A": 0.02}, "definitions": {"work_of_separation_J_per_m2": "The energy to part the interface into two relaxed slabs, with the film still strained.", "shortest_distance_across_A": "The shortest distance between an atom of the substrate and one of the film.", "contact_potential_eV": "The film's work function less the substrate's, on the bare faces that join.", "standard_errors": "Rough allowances for tied endings, a field in a slab, charge in r²SCAN's bands or a semimetal's gap on the k-mesh. They aren't statistical, and leave out the method's own error."}, "search": ["the learned potential PET-MAD, with D3's dispersion, relaxed 30 placings of 3 pairs of endings, and has a work of separation of 4.78 J/m² for this one", "TiSi₂ ends, before relaxing and in one cell of its face, in Si, Ti at 0.6 Å, Si₂ at 2.6 Å"], "other_endings": ["in the same DFT with TiSi₂ ending in Si₂, Ti at 2.0 Å, Si at 2.6 Å, which ranks 0.11 J/m² behind: contact potential +0.13 eV and work of separation 4.69 J/m², with a bare work function of 5.32 eV for TiSi₂ and Si–Pd nearest across (its joined cell's furthest atom, of Pd, moved 0.59 Å)", "in the same DFT with TiSi₂ ending in Ti, Si at 0.6 Å, Si at 2.2 Å, Ti at 2.8 Å, which ranks 0.32 J/m² behind: contact potential −1.47 eV and work of separation 4.47 J/m², with a bare work function of 3.72 eV for TiSi₂ and Si–Pd nearest across (its joined cell's furthest atom, of Si, moved 1.38 Å; less sure, for a rearranged joined cell)", "another pair of endings ties with the first, in this ranking or in the potential's alone, so its values could have come first"], "bonding": "shortest distance across 2.29 Å (Si–Pd, the film's atom first); contacts within 1.17 times their covalent radii and 0.7 Å of both atoms' shortest: Si–Pd 26.3 per nm² at 2.29–2.51 Å, Ti–Pd 13.2 per nm² at 2.82–2.89 Å", "structure": {"cell_A": [[5.512, 5.512, 0.0], [-5.512, 5.512, 0.0], [0.0, 0.0, 38.4]], "symbols": "Pd Pd Pd Pd Pd Pd Pd Pd Pd Pd Pd Pd Pd Pd Pd Pd Pd Pd Pd Pd Pd Pd Pd Pd Pd Pd Pd Pd Pd Pd Pd Pd Pd Pd Pd Pd Pd Pd Pd Pd Pd Pd Pd Pd Pd Pd Pd Pd Si Ti Si Si Ti Si Si Ti Si Si Ti Si Si Ti Si Si Ti Si Si Ti Si Si Ti Si Si Ti Si Si Ti Si Si Ti Si Si Ti Si Si Ti Si Si Ti Si Si Ti Si Si Ti Si Si Ti Si Si Ti Si Si Ti Si Si Ti Si", "substrate_atoms": 48, "positions_from_the_learned_potential_A": [[-1.38, 4.13, 7.4], [-2.75, 2.76, 9.32], [-1.38, 4.13, 11.25], [2.76, 8.26, 13.18], [-1.38, 4.13, 15.21], [3.0, 7.93, 17.19], [-1.38, 6.89, 7.4], [-2.75, 5.51, 9.32], [-1.38, 6.89, 11.25], [-2.76, 5.51, 13.18], [-1.39, 6.89, 15.04], [-3.09, 5.27, 17.19], [-4.13, 6.89, 7.4], [-5.51, 5.51, 9.32], [-4.13, 6.89, 11.25], [0.0, 0.0, 13.19], [1.38, 1.38, 15.24], [4.98, 5.89, 17.31], [1.38, 4.13, 7.4], [0.0, 2.76, 9.32], [1.38, 4.13, 11.25], [0.01, 2.76, 13.18], [1.38, 4.15, 15.04], [0.34, 2.99, 17.19], [1.38, 6.89, 7.4], [0.0, 5.51, 9.32], [1.38, 6.89, 11.25], [-0.0, 5.52, 13.18], [1.38, 6.89, 15.24], [-0.23, 5.84, 17.18], [-4.13, 4.13, 7.4], [0.0, 8.27, 9.32], [-4.13, 4.13, 11.25], [0.0, 8.27, 13.19], [1.38, 9.64, 15.04], [0.39, 8.81, 17.31], [-1.38, 9.65, 7.4], [-2.75, 8.27, 9.32], [-1.38, 9.65, 11.25], [-2.75, 8.27, 13.19], [-1.37, 9.64, 15.23], [-2.21, 7.89, 17.31], [-1.38, 1.38, 7.4], [2.76, 5.51, 9.32], [-1.38, 1.38, 11.25], [2.76, 5.51, 13.19], [-1.37, 1.37, 15.04], [2.39, 4.97, 17.31], [-0.83, 5.78, 31.0], [0.28, 3.58, 30.37], [0.83, 5.24, 28.4], [-1.37, 4.13, 28.4], [-0.82, 5.79, 26.39], [0.28, 3.58, 25.81], [-2.48, 6.34, 24.21], [-1.38, 4.13, 23.64], [-0.82, 5.78, 21.64], [0.27, 3.58, 21.63], [0.8, 5.19, 19.68], [-1.37, 4.13, 18.38], [-1.93, 2.48, 31.0], [4.69, 5.79, 30.37], [-0.27, 1.93, 28.4], [3.04, 6.34, 28.4], [-1.93, 2.48, 26.39], [4.69, 5.79, 25.81], [1.93, 8.54, 24.21], [3.03, 6.33, 23.61], [-1.93, 2.49, 21.64], [4.69, 5.79, 21.6], [-0.32, 1.95, 19.68], [3.01, 6.39, 19.01], [2.48, 4.68, 31.0], [-1.93, 7.99, 30.37], [-1.37, 9.65, 28.4], [1.93, 3.03, 28.4], [2.48, 4.69, 26.39], [-1.93, 7.99, 25.81], [0.83, 5.24, 24.21], [1.93, 3.03, 23.61], [2.48, 4.68, 21.61], [-1.92, 8.0, 21.6], [-1.37, 9.64, 19.61], [1.88, 3.01, 19.01], [-4.13, 6.89, 31.0], [-3.03, 4.68, 30.37], [-2.48, 6.34, 28.4], [-4.68, 5.24, 28.4], [-4.13, 6.89, 26.39], [-3.03, 4.68, 25.81], [-0.27, 1.93, 24.21], [-4.69, 5.24, 23.61], [-4.13, 6.89, 21.62], [-3.02, 4.69, 21.63], [-2.43, 6.31, 19.68], [-4.63, 5.26, 19.01], [0.28, 9.09, 31.0], [1.38, 6.89, 30.37], [1.93, 8.54, 28.4], [-0.27, 7.44, 28.4], [0.28, 9.09, 26.39], [1.38, 6.89, 25.81], [-1.38, 9.65, 24.21], [-0.27, 7.45, 23.61], [0.28, 9.1, 21.61], [1.38, 6.89, 21.61], [1.96, 8.59, 19.68], [-0.25, 7.39, 18.99]], "relaxed_positions_A": [[-1.38, 4.13, 7.4], [-2.75, 2.76, 9.32], [-1.38, 4.13, 11.25], [2.75, 8.26, 13.18], [-1.38, 4.13, 15.17], [2.98, 8.01, 17.22], [-1.38, 6.89, 7.4], [-2.75, 5.51, 9.32], [-1.38, 6.89, 11.25], [-2.77, 5.52, 13.18], [-1.38, 6.88, 15.04], [-3.01, 5.29, 17.22], [-4.13, 6.89, 7.4], [-5.51, 5.51, 9.32], [-4.13, 6.89, 11.25], [-0.0, -0.0, 13.2], [1.38, 1.38, 15.28], [4.9, 5.93, 17.36], [1.38, 4.13, 7.4], [0.0, 2.76, 9.32], [1.38, 4.13, 11.25], [0.01, 2.75, 13.18], [1.37, 4.14, 15.04], [0.26, 2.98, 17.22], [1.38, 6.89, 7.4], [0.0, 5.51, 9.32], [1.38, 6.89, 11.25], [0.01, 5.53, 13.18], [1.38, 6.89, 15.28], [-0.22, 5.77, 17.22], [-4.13, 4.13, 7.4], [0.0, 8.27, 9.32], [-4.13, 4.13, 11.25], [-0.0, 8.27, 13.2], [1.39, 9.64, 15.04], [0.42, 8.89, 17.36], [-1.38, 9.65, 7.4], [-2.75, 8.27, 9.32], [-1.38, 9.65, 11.25], [-2.75, 8.27, 13.2], [-1.38, 9.65, 15.28], [-2.13, 7.85, 17.36], [-1.38, 1.38, 7.4], [2.76, 5.51, 9.32], [-1.38, 1.38, 11.25], [2.76, 5.51, 13.2], [-1.37, 1.39, 15.04], [2.34, 4.9, 17.36], [-0.82, 5.78, 31.11], [0.28, 3.58, 30.48], [0.83, 5.24, 28.52], [-1.37, 4.13, 28.51], [-0.82, 5.79, 26.5], [0.28, 3.58, 25.92], [-2.48, 6.34, 24.32], [-1.37, 4.13, 23.76], [-0.82, 5.78, 21.73], [0.27, 3.58, 21.73], [0.81, 5.2, 19.79], [-1.37, 4.13, 18.53], [-1.93, 2.48, 31.11], [4.69, 5.78, 30.48], [-0.27, 1.93, 28.52], [3.04, 6.34, 28.51], [-1.92, 2.48, 26.5], [4.69, 5.79, 25.92], [1.93, 8.54, 24.32], [3.04, 6.33, 23.74], [-1.93, 2.49, 21.73], [4.68, 5.79, 21.71], [-0.31, 1.95, 19.79], [3.01, 6.4, 18.95], [2.48, 4.68, 31.11], [-1.93, 7.99, 30.48], [-1.37, 9.65, 28.52], [1.94, 3.03, 28.51], [2.49, 4.69, 26.5], [-1.92, 7.99, 25.92], [0.83, 5.24, 24.32], [1.94, 3.03, 23.75], [2.48, 4.68, 21.71], [-1.92, 7.99, 21.71], [-1.37, 9.65, 19.71], [1.88, 3.01, 18.94], [-4.13, 6.89, 31.11], [-3.03, 4.68, 30.48], [-2.47, 6.34, 28.52], [-4.68, 5.24, 28.51], [-4.13, 6.89, 26.5], [-3.03, 4.68, 25.92], [-0.27, 1.93, 24.32], [-4.68, 5.24, 23.75], [-4.13, 6.89, 21.72], [-3.02, 4.69, 21.73], [-2.44, 6.32, 19.79], [-4.62, 5.26, 18.95], [0.28, 9.09, 31.11], [1.38, 6.89, 30.48], [1.94, 8.54, 28.52], [-0.27, 7.44, 28.51], [0.28, 9.09, 26.5], [1.38, 6.89, 25.92], [-1.37, 9.65, 24.32], [-0.27, 7.45, 23.74], [0.28, 9.1, 21.71], [1.38, 6.89, 21.71], [1.95, 8.58, 19.79], [-0.25, 7.38, 18.94]], "largest_force_eV_per_A": 0.067}, "run_times": ["structure search with the learned potential PET-MAD and D3 (108 atoms): 185 s on 16 vCPUs (AMD EPYC).", "r²SCAN+rVV10 relaxation of a slab in our DFT code, 7 runs (48 to 108 atoms): 51 to 341 s each on 16 vCPUs (AMD EPYC, Intel Xeon).", "r²SCAN+rVV10 single point of a slab in our DFT code, 7 runs (48 to 108 atoms): 23 to 279 s each on 16 vCPUs (AMD EPYC)."]}